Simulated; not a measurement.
{"formula": "Nb4GaC2Sb", "space_group": "P-6m2", "property": "electric field gradients and quadrupole couplings", "method": {"name": "r²SCAN", "program": "dft", "known_error": "In our tests on 74 crystals, 83 quadrupole couplings of various elements lay typically 10% from the measured ones, and within 25% four times in five, though small ones can be far off."}, "notes": ["The gradients are for atoms at rest. Vzz is the tensor's principal value of largest size. A coupling is the size of eQVzz/h, for the isotope's tabulated quadrupole moment Q (Stone, IAEA, INDC(NDS)-0833, 2021). A site's number counts its element's sites in the structure's order.", "Spin–orbit coupling is left out, which can move the gradients at and beside Sb. In our tests it moved some heavy elements' by next to nothing, and Bi's in Bi₂Se₃ by over half.", "At Nb1, Nb2, Ga and C, a coarser mesh of k-points may change the gradient by up to a quarter, or by 0.04 × 10²¹ V/m² where it is small."], "structure": {"cell": {"a": 3.258, "c": 13.213}, "sites": [["Nb", "2g", 0, 0, 0.3336], ["Nb", "2h", "1/3", "2/3", 0.1589], ["Ga", "1a", 0, 0, 0], ["C", "2i", "2/3", "1/3", 0.246], ["Sb", "1d", "1/3", "2/3", 0.5]], "relaxed_in": "r²SCAN", "starting_structure": "a calculated one from the Open Quantum Materials Database"}, "values": {"sites": {"Nb1": {"Vzz_1e21_V_per_m2": 2.35, "asymmetry": 0.0, "isotope": "93Nb", "quadrupole_coupling_size_MHz": 18.2, "highest_NQR_line_MHz": 3.03}, "Nb2": {"Vzz_1e21_V_per_m2": 0.52, "asymmetry": 0.0, "isotope": "93Nb", "quadrupole_coupling_size_MHz": 3.99, "highest_NQR_line_MHz": 0.666}, "Ga": {"Vzz_1e21_V_per_m2": -13.6, "asymmetry": 0.0, "isotope": "69Ga", "quadrupole_coupling_size_MHz": 56.1, "highest_NQR_line_MHz": 28.1}, "C": {"Vzz_1e21_V_per_m2": 0.08, "asymmetry": 0.0}, "Sb": {"Vzz_1e21_V_per_m2": -15.9, "asymmetry": 0.0, "Vzz_axis": "along c", "isotope": "121Sb", "quadrupole_coupling_size_MHz": 209, "highest_NQR_line_MHz": 62.7}}}, "ground_state": {"method": "r²SCAN", "program": "dft", "energy_above_hull_meV_per_atom": 53, "magnetic_order": "none"}, "notes_on_the_results": {"notes": ["By Löwdin's projections, Sb's p orbital along the axis of Vzz holds 1.27 electrons, and the two across it 1.09 each on average. These counts move charge from anions to cations, so they compare only between sites with like neighbours, and to about 0.03 electron. In our tests an imbalance of under 0.2 electron followed the gradient poorly."]}, "run_times": {"this_property": ["r²SCAN single point with electric field gradients (8 atoms, 4,375 k-points): 15 s on 16 vCPUs (AMD EPYC).", "r²SCAN single point with electric field gradients (8 atoms, 1,815 k-points): 26 s on 4 vCPUs (AMD EPYC).", "r²SCAN single point (8 atoms, 900 k-points): 21 s on 4 vCPUs (AMD EPYC).", "Together these used 7.1 vCPU-minutes."]}}